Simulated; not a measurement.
{"formula": "La3RhO6", "space_group": "R-3", "property": "effective masses", "method": {"name": "r²SCAN without spin–orbit coupling or phonons, as the bare bands' conductivity masses, averaged over each edge's carriers at 300 K", "program": "The DFT code and BoltzTraP2 26.3.1"}, "notes": ["A carrier's mass is the harmonic mean over directions.", "The distance to the next band is the least at one k-point, among the states within 0.1 eV of the edge.", "Coordinates of k are in the reciprocal axes of the conventional cell.", "The remaining notes are on the crystal's structure and ground state.", "In our tests on compounds of Rh, Ir, Pd, Pt or Au with oxygen or a halogen, the gap in r²SCAN was typically 30 to 50% narrower than HSE06's, which may itself be too wide."], "caution": "Some of these results are doubtful; see the notes after them.", "structure": {"cell": {"a": 10.173, "c": 10.376}, "sites": [["La", "18f", 0.0477, 0.2686, 0.1805], ["Rh", "3a", 0, 0, 0], ["Rh", "3b", 0, 0, 0.5], ["O", "18f", 0.0308, 0.194, 0.904], ["O", "18f", 0.0394, 0.1989, 0.3992]], "relaxed_in": "r²SCAN", "starting_structure": "a calculated one from the Alexandria database"}, "values": {"electron_mass_mₑ": 12, "electron_masses_by_direction_mₑ": {"in the ab plane": 12, "along c": 14}, "electron_density_of_states_mass_mₑ": 16, "effective_density_of_conduction_states_at_300_K_per_cm3": 1.6e+21, "conduction_bottom_at": "zone-boundary point k = (0.5, 0, 0.5)", "distance_to_the_next_conduction_band_eV": 0.0, "hole_mass_mₑ": 10, "hole_masses_by_direction_mₑ": {"in the ab plane": 10, "along c": 9.7}, "hole_density_of_states_mass_mₑ": 11, "effective_density_of_valence_states_at_300_K_per_cm3": 9.1e+20, "valence_top_at": "Γ", "distance_to_the_next_valence_band_eV": 0.0}, "ground_state": {"method": "r²SCAN", "program": "dft", "energy_above_hull_meV_per_atom": 61, "magnetic_order": "none"}, "notes_on_the_results": {"notes": ["The gap of these bands, 1.72 eV, is well under HSE06's with spin–orbit coupling, 3.22, but HSE06 can overstate the gaps of such compounds, so either may be the nearer."], "on_the_method": {"known_error": "We have no test on bands as narrow as its electrons' and holes', whose masses depend strongly on the functional, and whose real carriers often hop as small polarons."}}, "run_times": {"this_property": ["r²SCAN single point with band energies, 5 runs (20 atoms, 54 k-points): from 11 s (bands at 32 k-points) to 32 s (bands at 320 k-points) on 16 vCPUs (AMD EPYC), summing to 1.9 min.", "BoltzTraP2, band interpolation and Boltzmann transport (20 atoms, 6 bands, 260 irreducible k-points): 5 s on 4 vCPUs (AMD EPYC).", "Together these used 30 vCPU-minutes."]}}